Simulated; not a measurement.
{"formula": "Tl3NbO4", "space_group": "Imm2", "property": "relaxed structure and formation energy", "method": {"name": "r²SCAN", "program": "our DFT code", "known_error": "On oxides and halides in our tests, it missed measured formation enthalpies by 0.07 eV per atom and volumes by 1% on average. Its competing phases and elements may have used any of our builds. Put on one zero, their energies agreed within 0.13 meV per atom in nine of ten, but about one magnetic run in fifty ended in another state."}, "notes": ["A learned potential took the relaxation's first steps, and DFT finished it. No distortion of lower symmetry was looked for, except any that an order of spins or orbitals brings, so the crystal may be unstable against one.", "The values with spin–orbit coupling rest on a further run, with no atom moved. All the others leave it out. In our tests on six compounds, our DFT code and VASP differed by 0.01 eV per atom on average in the coupling's effect on the formation energy.", "The hull is built from a list of measured and predicted phases of these elements, in the same method. Most of those were relaxed by a learned potential and then loosely by DFT, which in a few left the potential's cell as it was.", "In our tests the cohesive energies of 22 transition metals missed by 0.4 eV per atom on average, and a compound carries its elements' errors in proportion.", "Without spin–orbit coupling, which lowers free atoms of Tl, Pb, Bi and Po, the cohesive energy is too high.", "A label such as Tl1 counts that element's sites, in the structure's order.", "The formation energy is relative to hcp Tl, bcc Nb and O₂ molecules.", "Our list of phases has no other structure of this formula, so none was compared.", "The gap in r²SCAN is typically 20 to 30% too narrow, by our tests.", "With spin–orbit coupling a gap in r²SCAN is usually too narrow, so it needn't be nearer the real one than the gap without."], "structure": {"cell": {"a": 6.18, "b": 8.409, "c": 6.594}, "sites": [["Tl", "2a", 0, 0, 0], ["Tl", "4d", 0, 0.2308, 0.4632], ["Nb", "2b", 0, 0.5, 0.9524], ["O", "4c", 0.2437, 0, 0.3023], ["O", "4d", 0, 0.3197, 0.1105]], "relaxed_in": "r²SCAN", "before_relaxation": {"source": "a calculated one, made by putting other elements into a structure from the Materials Project or the Crystallography Open Database and relaxing it with the learned potential PET-OMat", "space_group": "Imm2", "cell": {"a": 6.316, "b": 8.661, "c": 6.755}, "sites": [["Tl", "2a", 0, 0, 0], ["Tl", "4d", 0, 0.2271, 0.4517], ["Nb", "2b", 0, 0.5, 0.9484], ["O", "4c", 0.2467, 0, 0.2971], ["O", "4d", 0, 0.3214, 0.1039]]}}, "values": {"formation_energy_eV_per_atom": -1.718, "energy_above_hull_meV_per_atom": 0, "cohesive_energy_eV_per_atom": 4.72, "band_gap_eV": 2.85, "gap_is_direct": false, "least_direct_gap_eV": 3.27, "density_g_per_cm3": 7.46, "volume_Å3_per_atom": 21.42, "magnetic_order": "none", "formation_energy_with_spin_orbit_eV_per_atom": -1.66, "band_gap_with_spin_orbit_eV": 2.71, "least_direct_gap_with_spin_orbit_eV": 3.13, "dimensions_of_bonding": 3, "is_polar": true, "nearest_neighbours_Å": {"Nb–O": 1.84, "Tl–O": 2.44}, "neighbours": {"Tl1": "4 O (2 at 2.50 and 2 at 2.79 Å) [TlO₄, all to one side, with angles of 74, 78 and 150°]", "Tl2": "3 O (1 at 2.44 and 2 at 2.68 Å) [distorted TlO₃ trigonal pyramid]", "Nb": "4 O (2 at 1.84 and 2 at 1.87 Å) [NbO₄ tetrahedron, angles 107 to 116°]", "O1": "1 Nb at 1.87 Å and 3 Tl (1 at 2.50 and 2 at 2.68 Å)", "O2": "1 Nb at 1.84 Å and 2 Tl at 2.44 and 2.79 Å"}, "shortest_distances_of_other_pairs_Å": {"Tl–Tl": 3.62, "Tl–Nb": 3.65}, "lowest_mixture_of_other_formulas": [{"formula": "TlNbO3", "space_group": "Cc", "share_of_atoms": 0.625, "formation_energy_eV_per_atom": -2.325, "structure_is_from": "the Materials Project"}, {"formula": "Tl2O", "space_group": "R-3m", "share_of_atoms": 0.375, "formation_energy_eV_per_atom": -0.664, "structure_is_from": "the Materials Project"}], "energy_above_that_mixture_meV_per_atom": -16}, "notes_on_the_results": {"notes": ["Through its 4 O, Tl1 shares faces with 2 Tl, and corners with 4 Nb. Through its 3 O, Tl2 shares a face with 1 Tl, an edge with 1 Tl, and corners with 3 Nb. Through its 4 O, Nb shares corners with 10 Tl.", "The relaxed crystal is itself among the listed phases, one built by analogy with a form of Tl₃VO₄.", "No moments survive from a start with parallel spins.", "The band gap is indirect, from the zone-boundary point k = (0.5, 0.5, 0) to a point near k = (0.71, 0, 0.14). The least direct gap lies at a point near k = (0.5, 0.5, 0.28). Here k is in the reciprocal axes of the conventional cell."]}, "run_times": {"relaxation_and_ground_state": ["Our DFT code, r²SCAN single point, 2 runs (8 atoms): 5 s (45 k-points) and 13 s (4×4×4 k-mesh, spin-polarised) on 4 vCPUs (Intel Xeon).", "Our DFT code, r²SCAN relaxation, 2 runs (8 atoms): 8 s (4×4×4 k-mesh, 7 steps) and 11 s (6×6×6 k-mesh, 2 steps) on 4 vCPUs (AMD EPYC 9R45).", "Our DFT code, r²SCAN single point with band energies, 4 runs (8 atoms, 4×4×4 k-mesh): from 6 s (bands at 15 k-points) to 16 s (bands at 47 k-points) on 4 vCPUs (Intel Xeon), summing to 48 s.", "Our DFT code, r²SCAN+SOC single point with band energies, 2 runs (8 atoms, 45 k-points): 19 s (bands at 11 k-points) and 36 s (with a search for the band edges over many further k-points) on 4 vCPUs (Intel Xeon).", "Together these used 9.3 vCPU-minutes."]}}